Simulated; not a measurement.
{"formula": "C9H7ClF3NO4S", "space_group": "P-1", "property": "relaxed structure and formation energy", "method": {"name": "r²SCAN+rVV10", "program": "dft", "known_error": "On molecular and organic crystals with hydrogen in our tests, none with a Hubbard U, it put 14 formation energies 0.1 eV per atom below their measured enthalpies, and made volumes 5% too small, on average. Its competing phases and elements may have used any of our builds. Put on one zero, their energies agreed within 0.13 meV per atom in nine of ten, but about one magnetic run in fifty ended in another state."}, "notes": ["The hull is built from a list of measured and predicted phases of these elements, in the same method. Most of those were relaxed by a learned potential and then loosely by DFT, which in a few left the potential's cell as it was.", "The formation energy leaves out zero-point energy, which matters with so much hydrogen, and in our tests those of compounds rich in N–H bonds lay 0.06 to 0.19 eV per atom below their measured enthalpies.", "The cohesive energy is relative to free atoms, and not to free molecules.", "An organic compound can lie far above the hull and still keep, since its bonds change only over high barriers.", "The groups are judged by their atoms' distances, and leave out bonds to metals.", "A label such as C1 counts that element's sites, in the structure's order.", "Our list of phases has no other structure of this formula, so none was compared.", "In a crystal of molecules, the gap in r²SCAN+rVV10 was typically 35 to 45% narrower than by G₀W₀ in our tests."], "values": {"formation_energy_eV_per_atom": -0.577, "energy_above_hull_meV_per_atom": 292, "cohesive_energy_eV_per_atom": 4.77, "band_gap_eV": 3.11, "gap_is_direct": true, "least_direct_gap_eV": 3.11, "density_g_per_cm3": 1.88, "volume_Å3_per_atom": 10.8, "magnetic_order": "none", "covalent_groups_of_non_metals_per_formula_unit": {"C9H7ClF3NO4S": 1}, "dimensions_of_bonding": 0, "is_polar": false, "nearest_neighbours_Å": {"H–N": 1.04, "C–H": 1.08, "C–O": 1.23, "C–F": 1.33, "C–C": 1.38, "O–S": 1.43, "C–Cl": 1.74}, "neighbours": {"C1": "3 C (1 at 1.40, 1 at 1.41 and 1 at 1.48 Å)", "C2": "2 O at 1.23 and 1.33 Å (122° apart) and 1 C at 1.48 Å", "C3, C5 and C7": "1 H at 1.08 Å and 2 C at 1.38 to 1.40 Å (C–C–C 120°)", "C4": "2 C at 1.38 and 1.39 Å (121° apart) and 1 Cl at 1.74 Å", "C6": "2 C at 1.39 and 1.41 Å and 1 N at 1.40 Å", "C8": "3 F at 1.33 Å and 1 S at 1.85 Å", "C9": "3 H at 1.09 Å and 1 O at 1.44 Å", "H1, H2, H3, H4, H5 and H7": "1 C at 1.08 to 1.09 Å", "H6": "1 N at 1.04 Å, facing 1 O at 1.68 Å (N–H···O 142°)", "O1": "1 C at 1.23 Å", "O2": "2 C at 1.33 and 1.44 Å (115° apart)", "O3 and O4": "1 S at 1.43 Å", "N": "1 H at 1.04 Å, 1 C at 1.40 Å and 1 S at 1.61 Å (C–N–S 131°)", "S": "2 O at 1.43 Å (123° apart), 1 N at 1.61 Å and 1 C at 1.85 Å", "Cl": "1 C at 1.74 Å", "F1, F2 and F3": "1 C at 1.33 Å"}, "lowest_mixture_of_other_formulas": [{"formula": "NH4(HF)3F", "space_group": "R3c", "share_of_atoms": 0.346, "formation_energy_eV_per_atom": -1.365, "structure_is_from": "the Materials Project"}, {"formula": "C", "share_of_atoms": 0.269}, {"formula": "CO2", "space_group": "Pa-3", "share_of_atoms": 0.231, "formation_energy_eV_per_atom": -1.384, "structure_is_from": "the Materials Project"}, {"formula": "NH4(HCl)3Cl", "space_group": "R3c", "share_of_atoms": 0.115, "formation_energy_eV_per_atom": -0.674, "structure_is_by_analogy": true}, {"formula": "S", "share_of_atoms": 0.038}], "energy_above_that_mixture_meV_per_atom": 292}, "structure": {"cell": {"a": 5.028, "b": 9.724, "c": 11.625, "alpha": 83.69, "beta": 86.84, "gamma": 84.62}, "sites": [["C", "2i", 0.0044, 0.3647, 0.3335], ["C", "2i", 0.023, 0.461, 0.2264], ["C", "2i", 0.029, 0.8152, 0.4631], ["C", "2i", 0.1458, 0.2884, 0.5262], ["C", "2i", 0.1649, 0.3775, 0.4255], ["C", "2i", 0.1766, 0.7392, 0.6553], ["C", "2i", 0.1895, 0.8287, 0.5534], ["C", "2i", 0.2692, 0.9729, 0.8654], ["C", "2i", 0.2541, 0.6344, 0.12], ["H", "2i", 0.0459, 0.8839, 0.3839], ["H", "2i", 0.0911, 0.716, 0.1249], ["H", "2i", 0.3015, 0.458, 0.4172], ["H", "2i", 0.2414, 0.5839, 0.0416], ["H", "2i", 0.3288, 0.9077, 0.543], ["H", "2i", 0.3215, 0.6602, 0.8113], ["H", "2i", 0.4472, 0.6747, 0.1235], ["O", "2i", 0.1375, 0.5263, 0.8506], ["O", "2i", 0.2338, 0.5343, 0.2208], ["O", "2i", 0.3024, 0.2003, 0.1351], ["O", "2i", 0.408, 0.0484, 0.3186], ["N", "2i", 0.3423, 0.7428, 0.748], ["S", "2i", 0.5128, 0.8632, 0.7815], ["Cl", "2i", 0.3376, 0.3091, 0.6418], ["F", "2i", 0.0622, 0.0229, 0.8018], ["F", "2i", 0.1811, 0.8969, 0.9595], ["F", "2i", 0.3878, 0.0787, 0.8968]], "relaxed_in": "r²SCAN+rVV10", "before_relaxation": {"source": "a measured one from the Crystallography Open Database", "space_group": "P-1", "cell": {"a": 5.341, "b": 9.887, "c": 11.754, "alpha": 85.21, "beta": 85.47, "gamma": 88.94}, "sites": [["C", "2i", 0.011, 0.367, 0.3317], ["C", "2i", 0.039, 0.4598, 0.2265], ["C", "2i", 0.04, 0.805, 0.4685], ["C", "2i", 0.139, 0.2953, 0.5191], ["C", "2i", 0.163, 0.3799, 0.4203], ["C", "2i", 0.171, 0.7356, 0.6533], ["C", "2i", 0.193, 0.8194, 0.5543], ["C", "2i", 0.273, 0.9691, 0.8543], ["C", "2i", 0.281, 0.631, 0.1217], ["H", "2i", 0.0571, 0.8638, 0.4002], ["H", "2i", 0.1408, 0.6927, 0.1183], ["H", "2i", 0.2862, 0.4488, 0.4125], ["H", "2i", 0.2968, 0.5828, 0.0536], ["H", "2i", 0.3163, 0.8884, 0.5453], ["H", "2i", 0.32, 0.696, 0.8], ["H", "2i", 0.4301, 0.6795, 0.1273], ["O", "2i", 0.107, 0.5313, 0.8486], ["O", "2i", 0.24, 0.5343, 0.221], ["O", "2i", 0.341, 0.1923, 0.1418], ["O", "2i", 0.414, 0.0537, 0.3218], ["N", "2i", 0.334, 0.7423, 0.7427], ["S", "2i", 0.498, 0.863, 0.776], ["Cl", "2i", 0.3261, 0.3175, 0.6298], ["F", "2i", 0.093, 0.0144, 0.7913], ["F", "2i", 0.177, 0.8997, 0.9464], ["F", "2i", 0.389, 0.0741, 0.8869]]}}, "measured": ["Measured at 296 K: a = 5.341 Å, b = 9.887 Å, c = 11.754 Å, α = 85.21°, β = 85.47° and γ = 88.94° (Kimura and Hourai, Acta Crystallographica E, 2005; COD 2207321). The relaxed volume is 8.9% smaller. In the measured cell, the relaxed fractional coordinates put every atom but H within 0.24 Å of its measured place, and every H within 0.37 Å. A measured place of H is often rough, above all where it was found with X-rays, which hardly see H and put it too near the atom that it is bonded to."], "notes_on_the_results": {"notes": ["DFT reaches this structure both by itself and after a learned potential has taken the relaxation's first steps. No distortion of lower symmetry was looked for, except any that an order of spins or orbitals brings, so the crystal may be unstable against one.", "Its volume ends 9% smaller than in the measured structure from which it began. The calculation leaves out thermal and zero-point expansion.", "The strongest bonds, judged by their lengths, form separate C₉H₇O₄NSClF₃ groups, and the shortest contact between those is H–F at 2.32 Å. Between atoms other than H it is F–F at 2.79 Å.", "The formation energy is relative to graphite, H₂ molecules, O₂ molecules, N₂ molecules, orthorhombic S₈, Cl₂ molecules and F₂ molecules.", "No moments survive from a start with parallel spins.", "The band gap is direct, at the zone-boundary point k = (0.5, 0.5, 0.5). Here k is in the reciprocal axes of the conventional cell."]}, "run_times": {"relaxation_and_ground_state": ["The learned potential PET-MAD, first guess at the structure, which DFT may not use (52 atoms): 18 s on 4 vCPUs (AMD EPYC).", "r²SCAN+rVV10 single point, 2 runs (52 atoms, 16 k-points, spin-polarised): 17 to 27 s each on 16 vCPUs (Intel Xeon).", "r²SCAN+rVV10 relaxation, 5 runs (52 atoms): from 22 s (16 k-points, 2 steps) to 65 s (16 k-points, 15 steps) on 16 vCPUs (Intel Xeon), summing to 3.2 min.", "r²SCAN+rVV10 single point with band energies, 2 runs (52 atoms, 16 k-points): 10 s (bands at 7 k-points) and 45 s (bands at 81 k-points) on 16 vCPUs (Intel Xeon).", "Together these used 79 vCPU-minutes."]}}